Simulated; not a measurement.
{"formula": "Tl2PbBr2F2", "space_group": "I4/mmm", "property": "band gap", "method": {"name": "HSE06, without phonons or spin–orbit coupling, but for the values that name the coupling", "program": "dft", "known_error": "In our tests on ten halides of Tl or Pb, HSE06 without spin–orbit coupling missed the measured gap by 0.3 eV on average, either way."}, "notes": ["HSE06's band edges were sought on its k-mesh, at points where the ground state's bands lie at or near their edges, and where its own levels pointed to a narrower gap. So a place that symmetry doesn't fix is usually taken from those bands, and is only rough.", "The change that spin–orbit coupling makes to the gap is from HSE06 made self-consistent with it.", "In our tests on five halides of Tl or Pb, HSE06's gap with the coupling was 0.4 to 1.0 eV narrower than the measured one.", "Coordinates of k are in the reciprocal axes of the conventional cell."], "structure": {"cell": {"a": 4.744, "c": 16.81}, "sites": [["Tl", "4e", 0, 0, 0.3699], ["Pb", "2a", 0, 0, 0], ["Br", "4e", 0, 0, 0.1803], ["F", "4c", 0, 0.5, 0]], "relaxed_in": "r²SCAN+rVV10", "starting_structure": "a calculated one from the Alexandria database"}, "values": {"band_gap_eV": 3.4, "gap_type": "indirect", "valence_top_at": "zone-boundary point k = (0.5, 0.5, 0)", "conduction_bottom_at": "near k = (0.5, 0.22, 0.5)", "least_direct_gap_eV": 3.77, "least_direct_gap_at": "zone-boundary point k = (0.5, 0.5, 0)", "band_gap_with_spin_orbit_eV": 3.06, "least_direct_gap_with_spin_orbit_eV": 3.11}, "ground_state": {"method": "r²SCAN+rVV10", "program": "dft", "energy_above_hull_meV_per_atom": 80, "band_gap_eV": 2.85, "band_gap_with_spin_orbit_eV": 2.5, "magnetic_order": "none"}, "run_times": {"this_property": ["HSE06 single point with band energies, 2 runs (7 atoms): 7 s (25 k-points, bands at 3 k-points) and 11 s (75 k-points, bands at 4 k-points) on 16 vCPUs.", "HSE06+SOC single point with band energies (7 atoms, 25 k-points, bands at 3 k-points): 83 s on 16 vCPUs (Intel Xeon).", "Together these used 27 vCPU-minutes."]}}